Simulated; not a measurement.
{"formula": "Ba4RhIn", "space_group": "C2/c", "property": "electric field gradients and quadrupole couplings", "method": {"name": "r²SCAN", "program": "dft", "known_error": "These runs use the DFT code's usual PAW data, as the ground state did."}, "notes": ["The gradients are for atoms at rest. Vzz is the tensor's principal value of largest size. A coupling is the size of eQVzz/h, for the isotope's tabulated quadrupole moment Q (Stone, IAEA, INDC(NDS)-0833, 2021). A site's number counts its element's sites in the structure's order.", "Spin–orbit coupling is left out, which can move the gradients at and beside In. In our tests it moved some heavy elements' by next to nothing, and Bi's in Bi₂Se₃ by over half.", "The gradients are those of the magnetic state, whose order, uneven filling of the orbitals or slight distortion can give a site a gradient or an asymmetry that the structure's symmetry forbids. Where it makes a site's atoms differ, the largest is given. An NQR line leaves out the hyperfine field of that order, which would split it."], "caution": "Some of these results are doubtful; see the notes after them.", "structure": {"cell": {"a": 9.969, "b": 14.764, "c": 6.892, "beta": 108.68}, "sites": [["Ba", "8f", 0.1092, 0.1592, 0.0476], ["Ba", "8f", 0.2066, 0.423, 0.3763], ["Rh", "4e", 0, 0, 0.25], ["In", "4e", 0, 0.6319, 0.25]], "relaxed_in": "r²SCAN", "starting_structure": "a calculated one from the Alexandria database"}, "values": {"sites": {"Ba1": {"Vzz_1e21_V_per_m2": 9.8, "asymmetry": 0.5, "isotope": "137Ba", "quadrupole_coupling_size_MHz": 56.0, "highest_NQR_line_MHz": 29.1}, "Ba2": {"Vzz_1e21_V_per_m2": -3.81, "asymmetry": 0.13, "isotope": "137Ba", "quadrupole_coupling_size_MHz": 21.7, "highest_NQR_line_MHz": 10.9}, "Rh": {"Vzz_1e21_V_per_m2": -8.21, "asymmetry": 0.68}, "In": {"Vzz_1e21_V_per_m2": -5.73, "asymmetry": 0.38, "Vzz_axis": "at 58° to its shortest bond (to Ba)", "isotope": "115In", "quadrupole_coupling_size_MHz": 107, "highest_NQR_line_MHz": 17.6}}}, "ground_state": {"method": "r²SCAN", "program": "dft", "energy_above_hull_meV_per_atom": 25, "magnetic_order": "ferromagnetic", "kind_of_order_is_decided_in_this_method": false}, "notes_on_the_results": {"notes": ["By Löwdin's projections in the DFT code, In's p orbital along the axis of Vzz holds 0.82 electrons, and the two across it 0.77 each on average. These counts move charge from anions to cations, so they compare only between sites with like neighbours, and to about 0.03 electron. In our tests an imbalance of under 0.2 electron followed the gradient poorly.", "At Ba1, Ba2 and Rh, a coarser mesh of k-points may change the gradient by up to a quarter, or by 0.04 × 10²¹ V/m² where it is small.", "The remaining notes are on the crystal's structure and ground state.", "The magnetic order is undecided, since no order with opposed spins was tried. DFT often gives a metal weak moments that the real one lacks, so this one's may not be real."]}, "run_times": {"this_property": ["r²SCAN single point with electric field gradients (12 atoms, 441 k-points, spin-polarised): 6.5 min on 16 vCPUs (Intel Xeon).", "r²SCAN single point with electric field gradients on a coarser k-mesh as a check (12 atoms, 200 k-points, spin-polarised): 83 s on 16 vCPUs (Intel Xeon).", "r²SCAN single point, 2 runs (12 atoms, 200 k-points, spin-polarised): 1.8 to 1.9 min each on 16 vCPUs (AMD EPYC).", "Together these used 3.1 vCPU-hours."]}}